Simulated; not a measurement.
{"formula": "Ir2S3", "space_group": "Pbcn", "property": "electric field gradients and quadrupole couplings", "method": {"name": "r²SCAN", "program": "dft", "known_error": "These runs use's own PAW data, which differ from the ground state's."}, "notes": ["The gradients are for atoms at rest. Vzz is the tensor's principal value of largest size. A coupling is the size of eQVzz/h, for the isotope's tabulated quadrupole moment Q (Stone, IAEA, INDC(NDS)-0833, 2021). A site's number counts its element's sites in the structure's order.", "Spin–orbit coupling is left out, which can move the gradients at and beside Ir. In our tests it moved some heavy elements' by next to nothing, and Bi's in Bi₂Se₃ by over half."], "caution": "Some of these results are doubtful; see the notes after them.", "structure": {"cell": {"a": 8.502, "b": 6.028, "c": 6.167}, "sites": [["Ir", "8d", 0.1078, 0.2493, 0.0298], ["S", "4c", 0, 0.5451, 0.25], ["S", "8d", 0.1502, 0.1093, 0.391]], "relaxed_in": "r²SCAN", "starting_structure": "a calculated one from the Materials Project"}, "values": {"sites": {"Ir": {"Vzz_1e21_V_per_m2": 3.96, "asymmetry": 0.99, "isotope": "191Ir", "quadrupole_coupling_size_MHz": 78.1, "highest_NQR_line_MHz": 44.9}, "S1": {"Vzz_1e21_V_per_m2": -4.79, "asymmetry": 0.06, "isotope": "33S", "quadrupole_coupling_size_MHz": 8.03, "highest_NQR_line_MHz": 4.02}, "S2": {"Vzz_1e21_V_per_m2": -4.24, "asymmetry": 0.26, "isotope": "33S", "quadrupole_coupling_size_MHz": 7.11, "highest_NQR_line_MHz": 3.59}}}, "ground_state": {"method": "r²SCAN", "program": "dft", "energy_above_hull_meV_per_atom": 0, "magnetic_order": "none"}, "notes_on_the_results": {"notes": ["By Löwdin's projections in the DFT code, Ir's d orbitals hold 7.86 electrons, and dxy + dx²−y² − (dxz + dyz)/2 − dz² is +0.03, with z along the axis of Vzz. These counts move charge from anions to cations, so they compare only between sites with like neighbours, and to about 0.03 electron. A positive imbalance makes Vzz more positive, but uneven p orbitals, which aren't counted, often outweigh it.", "The gradient at Ir is less sure than the known error says.", "Where the asymmetry is near 1, Vzz's sign and axis say little.", "The remaining notes are on the crystal's structure and ground state.", "At its size, the gap in r²SCAN is typically 20 to 40% too narrow, by our tests, and can be under half the real one."]}, "run_times": {"this_property": ["r²SCAN single point with electric field gradients (20 atoms, 108 k-points): 18 s on 4 vCPUs (Intel Xeon).", "r²SCAN single point (20 atoms, 108 k-points): 27 s on 4 vCPUs (AMD EPYC).", "Together these used 3.0 vCPU-minutes."]}}